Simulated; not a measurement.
{"formula": "BaCuRuF7", "space_group": "Cc", "property": "Bader charges", "method": {"name": "r²SCAN, with Bader's analysis of the density", "program": "our DFT code", "known_error": "In our tests on over 100 crystals, our DFT code's and VASP's mean charges of an element differed by 0.01 e in the median, and by about 0.3 e at most, in perchlorates, where our DFT code's match a calculation with all the electrons."}, "notes": ["Sites are numbered by element in the order of the structure's list, and are given only where an element's atoms differ by 0.05 e or more.", "A Bader charge is not an oxidation state: in a salt it's usually smaller, and in an alloy it also counts how the atoms share the space.", "Our own script averages the atoms' charges, and gives any maximum of the density on a bond between two like atoms of a non-metal or metalloid to those atoms.", "The remaining notes are on the crystal's structure and ground state.", "r²SCAN can choose the wrong magnetic order, or give one to a crystal that really has none."], "caution": "The crystal's structure or ground state is in some doubt; see the notes after the results.", "structure": {"cell": {"a": 10.822, "b": 10.066, "c": 5.642, "beta": 119.44}, "sites": [["Ba", "4a", 0, 0.1818, 0], ["Cu", "4a", 0.1906, 0.404, 0.6244], ["Ru", "4a", 0.3185, 0.1151, 0.8638], ["F", "4a", 0.0132, 0.3105, 0.5169], ["F", "4a", 0.1248, 0.4253, 0.2386], ["F", "4a", 0.1286, 0.0493, 0.7466], ["F", "4a", 0.2608, 0.2852, 0.9731], ["F", "4a", 0.265, 0.1936, 0.5095], ["F", "4a", 0.3749, 0.457, 0.7252], ["F", "4a", 0.3749, 0.0554, 0.2415]], "relaxed_in": "r²SCAN", "starting_structure": "a calculated one from the Open Quantum Materials Database"}, "values": {"mean_charges_e": {"Ba": 1.78, "Cu": 1.37, "Ru": 1.83, "F": -0.71}, "charges_of_unlike_sites_e": {"F1": -0.69, "F2": -0.76, "F3": -0.69, "F4": -0.71, "F5": -0.7, "F6": -0.76, "F7": -0.66}, "mean_basin_volumes_Å3": {"Ba": 23.4, "Cu": 9.2, "Ru": 11.8, "F": 12.8}}, "ground_state": {"method": "r²SCAN", "program": "our DFT code", "energy_above_hull_meV_per_atom": 39, "magnetic_order": "ferromagnetic"}, "notes_on_the_results": {"notes": ["The remaining notes are on the crystal's structure and ground state.", "Without a U, the gap in r²SCAN of a compound with moments on an open d shell can be several times too narrow.", "The ground state leaves out spin–orbit coupling, which is strong on Ru, and can change or remove the moments, and with them the order and any gap."]}, "run_times": {"this_property": ["Our DFT code, r²SCAN single point with Bader charges (20 atoms, 144 k-points, spin-polarised): 1.8 min on 16 vCPUs (AMD EPYC)."]}}